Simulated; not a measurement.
{"formula": "Mg2CuSi", "space_group": "Amm2", "property": "relaxed structure and formation energy", "method": {"name": "r²SCAN", "program": "dft", "known_error": "On alloys and other crystals with few anions or none in our tests, it missed measured formation enthalpies by 0.05 eV per atom and volumes by 1.5% on average. Its competing phases and elements may have used any of our builds. Put on one zero, their energies agreed within 0.13 meV per atom in nine of ten, but about one magnetic run in fifty ended in another state."}, "notes": ["A learned potential took the relaxation's first steps, and DFT finished it. No distortion of lower symmetry was looked for, except any that an order of spins or orbitals brings, so the crystal may be unstable against one.", "The hull is built from a list of measured and predicted phases of these elements, in the same method. Most of those were relaxed by a learned potential and then loosely by DFT, which in a few left the potential's cell as it was.", "In our tests the cohesive energies of 22 transition metals missed by 0.4 eV per atom on average, and a compound carries its elements' errors in proportion.", "The states at the Fermi level are averaged over about 0.1 eV.", "A label such as Mg1 counts that element's sites, in the structure's order.", "The formation energy is relative to hcp Mg, fcc Cu and diamond Si.", "Our list of phases has no other structure of this formula, so none was compared."], "structure": {"cell": {"a": 4.06, "b": 3.341, "c": 9.934}, "sites": [["Mg", "2a", 0, 0, 0], ["Mg", "2b", 0.5, 0, 0.3167], ["Cu", "2a", 0, 0, 0.7209], ["Si", "2b", 0.5, 0, 0.5957]], "relaxed_in": "r²SCAN", "before_relaxation": {"source": "a calculated one from the Alexandria database", "space_group": "Amm2", "cell": {"a": 4.101, "b": 3.295, "c": 10.062}, "sites": [["Mg", "2a", 0, 0, 0], ["Mg", "2b", 0.5, 0, 0.3204], ["Cu", "2a", 0, 0, 0.7251], ["Si", "2b", 0.5, 0, 0.5966]]}}, "values": {"formation_energy_eV_per_atom": -0.079, "energy_above_hull_meV_per_atom": 143, "cohesive_energy_eV_per_atom": 3.08, "band_gap_eV": 0.0, "states_at_fermi_level_per_eV_per_atom": 0.29, "unenhanced_sommerfeld_coefficient_mJ_per_K2_per_mol_of_atoms": 0.69, "density_g_per_cm3": 3.46, "volume_Å3_per_atom": 16.84, "magnetic_order": "none", "dimensions_of_bonding": 3, "is_polar": true, "nearest_neighbours_Å": {"Cu–Si": 2.38, "Mg–Cu": 2.76, "Mg–Si": 2.76}, "neighbours": {"Mg1": "3 Cu (2 at 2.76 and 1 at 2.77 Å), 4 Si at 2.80 Å and 6 Mg (4 at 3.20 and 2 at 3.34 Å)", "Mg2": "3 Si (2 at 2.76 and 1 at 2.77 Å), 4 Cu at 2.80 Å and 6 Mg (4 at 3.20 and 2 at 3.34 Å)", "Cu": "2 Si at 2.38 Å (117° apart) and 7 Mg (2 at 2.76, 1 at 2.77 and 4 at 2.80 Å)", "Si": "2 Cu at 2.38 Å (117° apart) and 7 Mg (2 at 2.76, 1 at 2.77 and 4 at 2.80 Å)"}, "shortest_distances_of_other_pairs_Å": {"Cu–Cu": 3.34, "Si–Si": 3.34}, "lowest_mixture_of_other_formulas": [{"formula": "Mg2Si", "space_group": "Fm-3m", "share_of_atoms": 0.5, "formation_energy_eV_per_atom": -0.204, "structure_is_from": "the Materials Project"}, {"formula": "Mg2Cu3Si", "space_group": "P6_3/mmc", "share_of_atoms": 0.5, "formation_energy_eV_per_atom": -0.241, "structure_is_from": "the Materials Project"}], "energy_above_that_mixture_meV_per_atom": 143}, "notes_on_the_results": {"notes": ["No moments survive from a start with parallel spins."]}, "run_times": {"relaxation_and_ground_state": ["The learned potential PET-MAD, first guess at the structure, which DFT may not use (4 atoms): 11 s on 4 vCPUs (Intel Xeon).", "r²SCAN single point, 3 runs (4 atoms): from 9 s (480 k-points, light settings) to 12 s (480 k-points, spin-polarised, light settings) on 4 vCPUs (Intel Xeon), summing to 31 s.", "r²SCAN relaxation (4 atoms, 576 k-points, 5 steps): 21 s on 4 vCPUs (Intel Xeon).", "r²SCAN relaxation (4 atoms, 3,072 k-points, 6 steps): 8 s on 16 vCPUs (AMD EPYC).", "r²SCAN single point with band energies (4 atoms, 648 k-points, bands at 490 k-points): 19 s on 4 vCPUs (Intel Xeon).", "Together these used 7.6 vCPU-minutes."]}}